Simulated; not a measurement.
{"formula": "SrGe(PO4)2", "space_group": "C2/m", "property": "dielectric response", "method": {"name": "r²SCAN perturbation theory, at 0 K", "program": "dft", "known_error": "In our tests against measurements, in r²SCAN, electronic permittivities of main-group and closed-shell compounds were typically 4% too high (65 crystals), and static ones under 20 were 4% off (85, mostly measured at room temperature)."}, "notes": ["The indices and the reflectance, at normal incidence, hold well below the gap and above the vibrations, and the polarisability is by Clausius and Mossotti's relation. A single permittivity is a mean over directions, and the single index and the reflectance follow from the mean electronic permittivity. The principal indices are listed lowest first, and the birefringence is their spread.", "Tensors have x along a and y in the plane of a and b, and a Born tensor is that of the atom at its site's listed position, with a row for each direction of the field. An element's sites are numbered in the structure's order.", "The listed frequencies are harmonic, at Γ and transverse, with each degenerate set given once. Stability away from Γ wasn't calculated.", "The remaining notes are on the crystal's structure and ground state.", "A measured crystal that otherwise matches it is reported with a distortion to a lower symmetry, which the calculated one lacks.", "The gap in r²SCAN is typically 20 to 30% too narrow, by our tests."], "structure": {"cell": {"a": 7.851, "b": 5.091, "c": 7.35, "beta": 94.3}, "sites": [["Sr", "2a", 0, 0, 0], ["Ge", "2c", 0, 0, 0.5], ["P", "4i", 0.368, 0, 0.7067], ["O", "4i", 0.2318, 0, 0.5476], ["O", "4i", 0.3088, 0, 0.8971], ["O", "8j", 0.0183, 0.252, 0.3131]], "relaxed_in": "r²SCAN", "starting_structure": "a calculated one from the Materials Project"}, "values": {"static_permittivity": 10.7, "electronic_permittivity": 2.8, "ionic_permittivity": 7.94, "refractive_index": 1.67, "principal_refractive_indices": [1.659, 1.682, 1.682], "birefringence": 0.023, "reflectance_below_the_gap": 0.064, "electronic_polarisability_Å3_per_formula_unit": 13.1, "static_permittivity_tensor": [[7.96, 0, 0.06], [0, 17.5, 0], [0.06, 0, 6.73]], "electronic_permittivity_tensor": [[2.77, 0, -0.03], [0, 2.83, 0], [-0.03, 0, 2.81]], "born_charges_e": [{"site": "Sr", "mean": 2.59, "tensor": [[2.39, 0, 0.03], [0, 2.42, 0], [-0.23, 0, 2.95]]}, {"site": "Ge", "mean": 4.26, "tensor": [[4.45, 0, -0.61], [0, 4.52, 0], [0.48, 0, 3.81]]}, {"site": "P", "mean": 3.59, "tensor": [[3.53, 0, 0.47], [0, 3.86, 0], [-0.32, 0, 3.39]]}, {"site": "O1", "mean": -1.71, "tensor": [[-2.4, 0, -0.92], [0, -1.14, 0], [-0.65, 0, -1.61]]}, {"site": "O2", "mean": -1.63, "tensor": [[-1.58, 0, 0.32], [0, -1.3, 0], [0.46, 0, -2.01]]}, {"site": "O3", "mean": -1.83, "tensor": [[-1.48, -0.74, 0.21], [-0.76, -2.45, 0.34], [0.19, 0.36, -1.57]]}], "infrared_active_frequencies_cm-1": [58, 96, 164, 173, 233, 263, 299, 314, 420, 446, 486, 538, 581, 673, 959, 989, 1071, 1133], "permittivity_that_each_adds": [3.37, 0.62, 0.11, 0.84, 0.26, 0.11, 0.99, 0.52, 0.03, 0.19, 0.02, 0.13, 0.01, 0.1, 0.28, 0.08, 0.12, 0.14], "other_optical_frequencies_cm-1": [129, 194, 218, 233, 304, 397, 454, 506, 544, 567, 674, 928, 981, 1049, 1208], "highest_polar_longitudinal_frequency_cm-1": 1228}, "ground_state": {"method": "r²SCAN", "program": "dft", "energy_above_hull_meV_per_atom": 0, "magnetic_order": "none"}, "notes_on_the_results": {"notes": ["Of the 7.94 that the ions add to the mean permittivity, 3.37 comes from the vibration at 58 cm⁻¹ (kinetic energy 65% Sr and 25% O), 0.99 from that at 299 cm⁻¹ (50% Ge and 49% O) and 0.84 from that at 173 cm⁻¹ (60% Sr and 31% O). The polar vibrations' mean frequency, weighted by what each adds and taken over inverse squares, is 84 cm⁻¹.", "The lowest optical vibration's kinetic energy is 65% Sr and 25% O, and the highest one's 57% O and 43% P.", "The structure's symmetry forbids piezoelectricity."]}, "run_times": {"this_property": ["r²SCAN DFPT Γ-point phonons, permittivity and Born charges with their ground state (12 atoms, 64 k-points, 64-point k-mesh for the density and further k-points of its own for the field's response): 18 s on 16 vCPUs (AMD EPYC)."]}}